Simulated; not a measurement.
{"formula": "Pb2O3", "space_group": "R-3", "property": "point defect", "of": {"defect": "O vacancy"}, "method": {"name": "r²SCAN+rVV10 supercell at one k-point, searched from several starting structures in PBEsol, corrected for its size, and set against HSE06's band edges", "program": "VASP 6.6.1, with our DFT code for the band edges and the permittivity, and pydefect 0.10.1 for the correction", "known_error": "Seven anion vacancies' levels were 0.6 eV from measured ones on average; formation energies were 0.5 eV off for Schottky and Frenkel pairs, nearly all in halides, and a like calculation of neutral oxygen vacancies was 0.8 eV off."}, "notes": ["Charges from +2 to −2 were calculated, in a supercell of 60 atoms whose images lie 10.6 Å apart. There, at one mean-value k-point, away from Γ, VASP relaxed twelve defect structures with PBEsol, and then, with r²SCAN+rVV10, the best at each charge that the defect held. A relaxation stops, often at its first step in the second functional, once it is predicted to gain under 4 meV more in the first or 8 meV in the second, and that gain is counted. One that runs out of steps may have up to 50 meV left. The size correction (after Kumagai and Oba) uses a static permittivity of 15.2 to 15.6 by axis.", "The remaining notes are on the crystal's structure and ground state.", "The gap in r²SCAN+rVV10 is typically 20 to 30% too narrow, by our tests."], "caution": "Some of these results are doubtful; see the notes after them.", "structure": {"cell": {"a": 5.712, "c": 17.947}, "sites": [["Pb", "6c", 0, 0, 0.1242], ["Pb", "6c", 0, 0, 0.3381], ["O", "18f", 0.0082, 0.3648, 0.9338]], "relaxed_in": "r²SCAN+rVV10", "starting_structure": "a calculated one from the Open Quantum Materials Database"}, "values": {"host_band_gap_eV": 2.28, "stable_charges": [2, 0, -2], "further_charges_may_be_stable": true, "transition_levels": [{"charges": "+2/0", "above_valence_band_eV": 0.9, "below_conduction_band_eV": 1.38}, {"charges": "0/-2", "above_valence_band_eV": 1.77, "below_conduction_band_eV": 0.5}], "formation_energy_with_fermi_level_at_valence_band_top_eV": {"+2": -0.11, "+1": 0.9, "0": 1.69, "-1": 3.55, "-2": 5.24}, "formation_energy_with_fermi_level_in_mid_gap_eV": 1.69, "growth_for_these_energies": {"chemical_potentials_from_elements_at_0_K_eV": {"O": -0.43}, "in_equilibrium_with": ["the phases into which the crystal would decompose, in its place", "solid PbO₂ from the Materials Project", "solid Pb₃O₄ from the Materials Project"]}, "capture_of_a_carrier": {"charge_before": 2, "captures": "electron", "zero_phonon_line_eV": 1.27, "relaxation_energy_eV": 0.77, "mean_phonon_energy_meV": 31, "huang_rhys_factor": null, "classical_barrier_to_nonradiative_capture_eV": 0.08, "emission_peak_if_radiative_eV": null, "emission_width_at_300_K_eV": null}}, "ground_state": {"method": "r²SCAN+rVV10", "program": "our DFT code", "energy_above_hull_meV_per_atom": 38, "magnetic_order": "none"}, "notes_on_the_results": {"notes": ["Aligned by the mean electrostatic potential, HSE06's valence-band top lies 0.38 eV below r²SCAN+rVV10's, and its conduction-band bottom 0.23 eV above r²SCAN+rVV10's, whose gap is 1.66 eV with the supercell's settings. These values leave out spin–orbit coupling, which narrows the ground state's gap by 0.06 eV. Unless it is said below, a deep level stays put while those edges move, so its depth changes by that edge's shift.", "The level (+2/0) takes more than one electron at once (negative U), and there the charge +1 lies 0.11 eV higher. The level (0/−2) takes more than one electron at once, but there the charge −1 lies 0.09 eV higher, so near that a negative U isn't shown.", "At a charge of 0, its 3 nearest Pb (at first 2.17 to 2.31 Å away) move by up to 0.3 Å outwards and 0.4 Å inwards. At a charge of +2, its 3 nearest Pb (at first 2.17 to 2.31 Å away) move about 0.2 Å outwards. At a charge of −2, its 3 nearest Pb (at first 2.17 to 2.31 Å away) move by up to 0.2 Å outwards and 0.3 Å inwards.", "By these energies the crystal can't form from O₂ at 1000 K and 1 bar (−1.10 eV for O), so, of the growths that its competing phases allow, the one that needs the least of that gas is taken, whether or not it is the best. These energies put the crystal 33 meV per atom above its competing phases of other formulas, so it is taken as level with them, which narrows the chemical potentials' range or fixes them.", "At a charge of +2 the defect can capture an electron from the conduction-band bottom, which frees 1.27 eV. The atoms then move, by 9.6 amu^½ Å in mass-weighted distance, and give 0.77 eV to phonons, so the emission peaks at 0.50 eV. Of that relaxation, 0.18 eV is the correction for the cell's size, mostly for the ions' polarisation beyond it. The motion and its forces are only those within the cell. By the forces that set off that motion, the phonons' mean energy is 31 meV, and so the Huang–Rhys factor is 25. That makes the band 0.37 eV wide at half its height in the cold, and 0.50 eV at 300 K. The two states' parabolas cross 0.08 eV up, which is the classical barrier to capture without light. Any error in HSE06's gap passes into these energies. This capture is at the level (+2/+1), 1.01 eV above the valence-band top and 1.27 eV below the conduction-band bottom. That isn't among the levels above, since the state at a charge of +1 misses being stable by 0.11 eV where it comes nearest. In that state, with one unpaired electron and 85% of the atoms' spin on one Pb and four O, its 3 nearest Pb (at first 2.17 to 2.31 Å away) move by up to 0.3 Å outwards and 0.2 Å inwards. Stiff modes rule the phonons' mean energy, and far softer ones the atoms' motion, so that Huang–Rhys factor can't be trusted. By these energies so much of what the capture frees goes to phonons that it would hardly give light, so its peak and width are only for information. In our tests in GaN, this method's emission peaks were 0.15 to 0.9 eV too low.", "With the Fermi level less than 0.05 eV above the valence-band top its energy is below zero, so it would form until it had pushed the Fermi level back.", "The remaining notes are on the crystal's structure and ground state.", "The crystal lies 38 meV per atom above another structure of this formula, one from the Materials Project in space group P2_1/c."]}, "run_times": {"this_property": ["Our DFT code, r²SCAN single point, 2 runs (10 atoms): 4 s (4×4×4 k-mesh) and 11 s (245 k-points) on 4 vCPUs (AMD EPYC).", "Our DFT code, r²SCAN single point with band energies, 4 runs (10 atoms): from 5 s (100 k-points, bands at 4 k-points) to 10 s (4×4×4 k-mesh, bands at 72 k-points) on 4 vCPUs (AMD EPYC), summing to 29 s.", "Our DFT code, HSE06 single point with band energies (10 atoms, 4×4×4 k-mesh, bands at 4 k-points): 57 s on 16 vCPUs (AMD EPYC).", "Our DFT code, r²SCAN DFPT Γ-point phonons, permittivity and Born charges with their ground state (10 atoms, 98 k-points, further k-points of its own for the field's response): 32 s on 16 vCPUs (AMD EPYC).", "pydefect, finite-size charge corrections, 16 runs: 2 to 3 s each on 4 vCPUs, summing to 33 s.", "Its runs, timed or not, include those on the perfect crystal, and any on an element, but not those behind its hull of competing phases."]}}